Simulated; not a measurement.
{"formula": "YNi4In", "space_group": "F-43m", "property": "surface energy and work function", "of": {"face": "(1 0 0)", "termination": "half a plane of Y, with 2 Ni at 0.86 Å beneath it as cut"}, "method": {"name": "r²SCAN on a slab", "program": "dft", "known_error": "In our r²SCAN tests, work functions were 0.2 eV too low on average and up to 0.7 (37 faces of 16 crystals), and five elements' mean surface energies within 21% of measurement; compounds' are untested."}, "notes": ["The slab has no spin, so any moment that Ni would take up at the face is left out.", "The surface stress is rough: in our test on one face of a metal, it went from 0.8 to 1.9 N/m with the mesh and the thickness.", "The cut leaves half of one plane on each side, and a face that ends in a whole plane can have very different values.", "The cut breaks 24.6 Y–Ni (2.90 Å), 16.4 Ni–In (2.89 Å), 16.4 Ni–Ni (2.45 Å) and 8.2 Y–In (3.03 Å) bonds per nm², for the two new faces together.", "The slab is bare and stoichiometric. A learned potential (PET-OMat) chose its cut and starting positions, from which r²SCAN relaxed it. A reconstruction may have been missed, and no other thickness was tried."], "structure": {"cell": {"a": 6.989}, "sites": [["Y", "4a", 0, 0, 0], ["Ni", "16e", 0.6238, 0.6238, 0.6238], ["In", "4c", 0.25, 0.25, 0.25]], "relaxed_in": "r²SCAN", "starting_structure": "a calculated one from the Materials Cloud three-dimensional crystals database, as copied in the data set Massive Atomic Diversity", "slab": {"atoms": 48, "thickness_A": 14.0, "surface_cell": {"a": 6.99, "b": 6.99, "gamma": 90.0}}}, "values": {"surface_energy_J_per_m2": 1.73, "work_function_eV": 3.17, "tensile_surface_stress_averaged_over_directions_N_per_m": 2.4, "outer_atoms_move_out_from_slab_middle_A": {"Y": -0.21}}, "ground_state": {"method": "r²SCAN", "program": "dft", "energy_above_hull_meV_per_atom": 0, "magnetic_order": "none"}, "notes_on_the_results": {"notes": ["Another cut of this face gives 1.86 J/m², as the mean of its two sides."]}, "run_times": {"this_property": ["The learned potential PET-OMat, first guess at the structure, which DFT may not use (6 atoms): 7 s on 4 vCPUs (AMD EPYC).", "The learned potential PET-OMat, screening and relaxations of candidate slabs, 3 runs (at most 112 atoms): from 64 s (1 face) to 2.6 min (7 faces) on 16 vCPUs, summing to 5.0 min.", "r²SCAN relaxation in a fixed cell, 6 runs (cell with vacuum): from 13 s (24 atoms, 64 k-points, 4 steps) to 3.3 min (48 atoms, 40 k-points, 4 steps) on 16 vCPUs, summing to 9.4 min.", "r²SCAN single point, 8 runs: from 21 s (12 atoms, 1,216 k-points) to 2.6 min (12 atoms, 1,309 k-points) on 16 vCPUs, summing to 8.9 min.", "r²SCAN single point, 3 runs (6 atoms): from 2.1 min (2,057 k-points) to 3.9 min (2,376 k-points) on 4 vCPUs (Intel Xeon), summing to 8.3 min.", "Together these used 6.8 vCPU-hours.", "These runs were for 6 cuts of its faces together."]}}